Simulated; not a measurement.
{"formula": "Ba2SrGeO", "space_group": "P4/mmm", "property": "relaxed structure and formation energy", "method": {"name": "r²SCAN+rVV10", "program": "dft"}, "notes": ["A learned potential took the relaxation's first steps, and DFT finished it. No distortion of lower symmetry was looked for, except any that an order of spins or orbitals brings, so the crystal may be unstable against one.", "The hull is built from a list of measured and predicted phases of these elements, in the same method. Most of those were relaxed by a learned potential and then loosely by DFT, which in a few left the potential's cell as it was.", "Our list of phases has no other structure of this formula, so none was compared."], "caution": "Some of these results are doubtful; see the notes after them.", "structure": {"cell": {"a": 5.318, "c": 5.107}, "sites": [["Ba", "2e", 0, 0.5, 0.5], ["Sr", "1a", 0, 0, 0], ["Ge", "1c", 0.5, 0.5, 0], ["O", "1b", 0, 0, 0.5]], "relaxed_in": "r²SCAN+rVV10", "before_relaxation": {"source": "a calculated one from the Alexandria database", "space_group": "P4/mmm", "cell": {"a": 5.433, "c": 5.136}, "sites": [["Ba", "2e", 0, 0.5, 0.5], ["Sr", "1a", 0, 0, 0], ["Ge", "1c", 0.5, 0.5, 0], ["O", "1b", 0, 0, 0.5]]}}, "values": {"formation_energy_eV_per_atom": -1.536, "energy_above_hull_meV_per_atom": 78, "cohesive_energy_eV_per_atom": 4.2, "band_gap_eV": 0.0, "states_at_fermi_level_per_eV_per_atom": 0.018, "unenhanced_sommerfeld_coefficient_mJ_per_K2_per_mol_of_atoms": 0.04, "density_g_per_cm3": 5.18, "volume_Å3_per_atom": 28.89, "magnetic_order": "none", "dimensions_of_bonding": 3, "is_polar": false, "nearest_neighbours_Å": {"Sr–O": 2.55, "Ba–O": 2.66, "Ba–Ge": 3.69}, "neighbours": {"Ba": "2 O at 2.66 Å (180° apart), 4 Sr at 3.69 Å and 4 Ge at 3.69 Å", "Sr": "2 O at 2.55 Å (180° apart), 8 Ba at 3.69 Å and 4 Ge at 3.76 Å", "Ge": "8 Ba at 3.69 Å and 4 Sr at 3.76 Å [cuboctahedron]", "O": "2 Sr at 2.55 Å and 4 Ba at 2.66 Å [OSr₂Ba₄ octahedron]"}, "shortest_distances_of_other_pairs_Å": {"Ba–Ba": 3.76}, "lowest_mixture_of_other_formulas": [{"formula": "Ba2Ge", "space_group": "Pnma", "share_of_atoms": 0.6, "formation_energy_eV_per_atom": -0.662, "structure_is_from": "the Materials Project"}, {"formula": "SrO", "space_group": "Fm-3m", "share_of_atoms": 0.4, "formation_energy_eV_per_atom": -3.043, "structure_is_from": "the Materials Project"}], "energy_above_that_mixture_meV_per_atom": 78}, "notes_on_the_results": {"notes": ["The states at the Fermi level are averaged over about 0.1 eV. The mesh of k-points doesn't resolve so few, so they and the Sommerfeld coefficient are only rough.", "The formation energy is relative to bcc Ba, fcc Sr (ferromagnetic in r²SCAN+rVV10, unlike the real metal; the moments lower that metal by about 8 meV per Sr atom), diamond Ge and O₂ molecules.", "No moments survive from a start with parallel spins.", "Any gap is under 0.05 eV, as the valence and conduction bands touch or nearly do.", "Its bands, in r²SCAN+rVV10, touch or overlap only slightly, and that functional can close a real gap."], "on_the_method": {"known_error": "On compounds with a large volume per atom in our tests, it missed measured formation enthalpies by 0.06 eV per atom and volumes by 1.7% on average. Its competing phases and elements may have used any of our builds. Put on one zero, their energies agreed within 0.13 meV per atom in nine of ten, but about one magnetic run in fifty ended in another state."}}, "run_times": {"relaxation_and_ground_state": ["The learned potential PET-MAD, first guess at the structure, which DFT may not use (5 atoms): 21 s on 4 vCPUs (AMD EPYC).", "r²SCAN+rVV10 single point, 4 runs (5 atoms): from 5 s (250 k-points, light settings) to 12 s (588 k-points) on 4 vCPUs (Intel Xeon), summing to 36 s.", "r²SCAN+rVV10 relaxation (5 atoms, 250 k-points, 5 steps): 12 s on 4 vCPUs (Intel Xeon).", "r²SCAN+rVV10 single point with band energies, 2 runs (5 atoms, 320 k-points): 9 s (bands at 10 k-points) and 11 s (bands at 157 k-points) on 4 vCPUs (Intel Xeon).", "r²SCAN+rVV10 single point with band energies (5 atoms, 320 k-points, bands at 475 k-points): 7 s on 16 vCPUs (AMD EPYC).", "Together these used 7.8 vCPU-minutes."]}}